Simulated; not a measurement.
{"formula": "ErMoB3", "space_group": "P2_1/m", "property": "Bader charges", "method": {"name": "r²SCAN, with Bader's analysis of the density", "program": "our DFT code", "known_error": "In our tests on ten compounds of lanthanides with 4f in the core, our DFT code's charge on the lanthanide was 0.03 to 0.08 e higher than VASP's, and no other element's differed by more."}, "notes": ["Sites are numbered by element in the order of the structure's list, and are given only where an element's atoms differ by 0.05 e or more.", "A Bader charge is not an oxidation state: in a salt it's usually smaller, and in an alloy it also counts how the atoms share the space.", "Our own script averages the atoms' charges, and gives any maximum of the density on a bond between two like atoms of a non-metal or metalloid to those atoms.", "Electrons between the atoms, as in an electride, count as an atom's unless the density has a maximum there.", "The remaining notes are on the crystal's structure and ground state.", "Er is calculated as trivalent, with its 4f electrons held in the core, so their moment and levels are left out. Its PAW file is pslibrary's, regenerated with an added f projector that was set by agreement with VASP."], "values": {"mean_charges_e": {"Er": 1.45, "Mo": 0.69, "B": -0.72}, "charges_of_unlike_sites_e": {"B1": -0.89, "B2": -0.62, "B3": -0.64}, "mean_basin_volumes_Å3": {"Er": 14.5, "Mo": 14.2, "B": 9.2}}, "structure": {"cell": {"a": 5.393, "b": 3.146, "c": 6.799, "beta": 101.81}, "sites": [["Er", "2e", 0.1759, 0.25, 0.2098], ["Mo", "2e", 0.3111, 0.25, 0.7206], ["B", "2e", 0.5833, 0.25, 0.0242], ["B", "2e", 0.5876, 0.25, 0.5043], ["B", "2e", 0.9163, 0.25, 0.5071]], "relaxed_in": "r²SCAN", "starting_structure": "a measured one from the Crystallography Open Database"}, "ground_state": {"method": "r²SCAN", "program": "our DFT code", "energy_above_hull_meV_per_atom": 0, "magnetic_order_without_4f_moments": "none"}, "run_times": {"this_property": ["Our DFT code, r²SCAN single point with Bader charges (10 atoms, 792 k-points): 19 s on 16 vCPUs (AMD EPYC)."]}}